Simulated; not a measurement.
{"formula": "Li3Pa3VSe8", "space_group": "R-3m", "property": "Bader charges", "method": {"name": "r²SCAN, with Bader's analysis of the density", "program": "our DFT code", "known_error": "In our tests on over 100 crystals, our DFT code's and VASP's mean charges of an element differed by 0.01 e in the median, and by about 0.3 e at most, in perchlorates, where our DFT code's match a calculation with all the electrons."}, "notes": ["Sites are numbered by element in the order of the structure's list, and are given only where an element's atoms differ by 0.05 e or more.", "A Bader charge is not an oxidation state: in a salt it's usually smaller, and in an alloy it also counts how the atoms share the space.", "Our own script averages the atoms' charges, and gives any maximum of the density on a bond between two like atoms of a non-metal or metalloid to those atoms.", "Electrons between the atoms, as in an electride, count as an atom's unless the density has a maximum there.", "The values leave out spin–orbit coupling.", "The remaining notes are on the crystal's structure and ground state.", "Few compounds of Pa have been made, so a missing competing phase is likelier than usual.", "A partly filled 5f shell has several states in r²SCAN, and a calculation can end in one that is up to 0.1 eV per atom above the lowest, with another gap and another ranking of the magnetic orders.", "r²SCAN puts the filled 5f levels of protactinium too high and the empty ones too low, which can close a gap, and then makes its magnetic order unreliable.", "Without a U, r²SCAN can turn an insulating sulfide or selenide with moments into a metal, as r²SCAN did GaV₄S₈ in our tests, though most such metals had no gap in HSE06 either.", "r²SCAN can give a metal moments that are too large, or that the real one lacks, and can choose the wrong order."], "caution": "The crystal's structure or ground state is in some doubt; see the notes after the results.", "structure": {"cell": {"a": 8.02, "c": 19.72}, "sites": [["Li", "9d", 0.5, 0, 0.5], ["Pa", "9e", 0.5, 0, 0], ["V", "3a", 0, 0, 0], ["Se", "6c", 0, 0, 0.2458], ["Se", "18h", 0.1572, 0.8428, 0.0812]], "relaxed_in": "r²SCAN", "starting_structure": "a calculated one from the Alexandria database"}, "values": {"mean_charges_e": {"Li": 0.91, "Pa": 1.99, "V": 1.26, "Se": -1.24}, "charges_of_unlike_sites_e": {"Se1": -1.31, "Se2": -1.22}, "mean_basin_volumes_Å3": {"Li": 4.0, "Pa": 21.4, "V": 12.5, "Se": 34.5}}, "ground_state": {"method": "r²SCAN", "program": "our DFT code", "energy_above_hull_meV_per_atom": 38, "magnetic_order": "ferromagnetic", "kind_of_order_is_decided_in_this_method": false}, "notes_on_the_results": {"notes": ["The remaining notes are on the crystal's structure and ground state.", "The ground state's moments on protactinium are the spins alone, without the orbital moments that spin–orbit coupling brings. The real moments on protactinium, and their order, may be quite different, or they may vanish.", "The magnetic order is undecided, since the lowest states are too close to rank with confidence.", "Spin–orbit coupling takes the ground state's density of states at the Fermi level from 0.49 to 0.68 per eV per atom. So large a change may come from a sharp peak, and is then unreliable."]}, "run_times": {"this_property": ["Our DFT code, r²SCAN single point with Bader charges (15 atoms, 400 k-points, spin-polarised): 2.3 min on 16 vCPUs (Intel Xeon)."]}}